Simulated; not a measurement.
{"material": "amorphous SiO₂/largely crystalline HfO₂ with an oxide layer of 75% Al and 25% Pb", "family": "dipole layers between amorphous silica and largely crystalline hafnia", "design": {"dopant": "Pb", "codopant": "Al", "share": 75}, "added_cations_1e14_per_cm2": {"Al": 5.44, "Pb": 1.81}, "method": "Learned potentials made this structure. NEP89 quenched the two films, and PET-MAD relaxed them, and then, with every mass set to 25 u, melted the middle of the stack at 5000 K, held it at 3200 K for 4.5 ps, cooled it to 1400 K in 9 ps and then to 100 K, and relaxed it. r²SCAN at 500 eV (PAW, Γ point, dipole correction) then relaxed it for up to 12 steps, towards 0.12 eV/Å. Atoms tagged 0 stayed where the potentials put them, and those tagged 2 moved as one body. The undoped stacks' and crystalline oxides' values were calculated beforehand in the DFT code, with the same PAW files. A threshold shift is the vacuum step of a blank, which is the same stack with a layer of HfO₂, less this stack's.", "check_against_measurements": "This method missed its check: for six elements, differences between mean shifts were 0.32 V off, where 0.25 was allowed and predicting no change gives 0.44. That supports a large change's direction, and not its size. The other quantities are unchecked. Measured with Al alone, in other stacks: +40 mV for each 10¹⁴/cm² (Suarez-Segovia et al., IEEE Electron Device Letters), and +0.12 V for 0.56 nm of its oxide (Zheng et al., IEEE Transactions on Electron Devices, 2022). No measured shift was compared for Pb.", "limits": "There is no silicon channel, gate metal or fixed charge, and the layer was put at the interface by hand. The potentials have no explicit long-range electrostatics. PET-MAD's energies favour large dipoles more than r²SCAN's do, so it probably exaggerates differences between layers. The slab's free faces can set its gap. The melt's height is fixed by an assumed volume for each oxide, which the added thickness mostly repeats.", "note": "This is one small glass. Its step scatters from glass to glass by 0.6 to 1.2 V, depending on the layer, so only the mean of many is a prediction. A state's shares are as the DFT code divides it among the atoms, and another division would give other shares.", "zero_of_the_shifts": "The blank only adds HfO₂ to HfO₂, which should shift nothing, yet its vacuum step lies 0.26 ± 0.05 V from that of the stack with no layer, for an unknown cause. So the zero of these shifts is unsure by about that much, and those from the blank were mostly more negative than the measured ones. This layer's mean shift is negative from the blank and positive from the stack with no layer, so the calculation doesn't show which way it moves a threshold.", "threshold_shift_of_all_cells_V": {"mean": -0.208, "standard_error": 0.081, "cells": 128, "mean_from_the_stack_with_no_layer": 0.057}, "r2SCAN": {"vacuum_step_hafnia_less_silica_eV": -1.111, "slab_gap_eV": 3.739, "highest_filled_state_shares": {"Si": 0.0, "O": 0.95, "Hf": 0.05, "Al": 0.0, "Pb": 0.0}, "lowest_empty_state_shares": {"Si": 0.02, "O": 0.48, "Hf": 0.23, "Al": 0.06, "Pb": 0.21}, "threshold_shift_V": -0.416, "largest_force_left_eV_per_angstrom": 0.119, "dopants": {"Al": {"effective_coordination_number": 4.04, "oxygen_bond_angstrom": 1.789, "share_of_its_oxygens_on_Si": 0.5, "share_of_its_oxygens_on_Hf": 0.5}, "Pb": {"effective_coordination_number": 2.75, "oxygen_bond_angstrom": 2.307, "share_of_its_oxygens_on_Si": 0.83, "share_of_its_oxygens_on_Hf": 0.17}}, "Si_O_Si_bridges": 39, "oxygens_on_one_Si": 18, "O_O_bonds": 0}, "structure_from_the_learned_potentials": {"cell_angstrom": [10.5, 10.5, 29.0], "elements": "Si Si O O Si O Si O Si Si O O O O O O Si O O Si O O Si O O O O O Si O O O O Si O O Si Si O O Si O Si Si O O Si Si O O O O O O Si O O O O O O O Si O O Si O Si Si O O Si O O O Hf Hf O Hf Hf O Hf Hf O O O O O O Hf O O O O O O O O O Hf Hf O O O Hf Hf O O O Hf O O O O Hf O Hf O O Hf Hf O Hf Hf Hf Hf O O O O O Hf O Hf O O O O O Hf O O O Hf Al Al Al O O O O O O Al Al O O Pb Pb Al O O O", "tags": "1010111100011110001000011011000000011001111000111010100111000110000100011122122211121221221112212221211211121222212111221211212111222211212111221111111111111111111", "positions_angstrom": [[1.839, 5.586, 18.666], [3.743, 7.962, 6.241], [10.186, 0.064, 13.007], [6.683, 7.696, 8.136], [0.274, 0.466, 14.47], [1.315, 7.845, 9.573], [7.113, 10.295, 11.826], [2.694, 5.616, 9.335], [7.82, 4.75, 7.294], [2.595, 2.684, 7.57], [5.491, 1.182, 6.407], [1.75, 4.174, 14.716], [7.098, 6.268, 13.115], [6.942, 0.803, 13.125], [5.968, 10.213, 10.674], [7.615, 5.301, 8.813], [2.109, 6.927, 8.551], [10.08, 1.79, 8.407], [6.379, 6.732, 10.581], [6.416, 6.373, 9.021], [4.412, 10.348, 8.369], [3.906, 3.559, 7.89], [4.159, 0.345, 6.833], [8.407, 0.586, 11.166], [9.648, 6.616, 10.333], [9.396, 4.462, 7.131], [5.444, 2.61, 12.329], [4.097, 1.486, 10.429], [6.806, 7.455, 6.524], [1.114, 6.364, 7.419], [6.284, 1.548, 8.904], [2.072, 2.208, 9.007], [2.573, 7.153, 5.389], [4.028, 4.717, 9.011], [5.128, 5.672, 8.358], [0.076, 3.693, 10.174], [10.16, 7.96, 9.653], [6.64, 1.864, 7.338], [7.368, 5.939, 6.269], [2.779, 2.994, 12.21], [2.318, 5.245, 15.757], [2.587, 6.842, 15.456], [9.964, 0.109, 11.409], [9.496, 8.738, 6.596], [3.752, 9.564, 5.941], [1.523, 3.654, 6.897], [4.246, 8.816, 13.401], [0.553, 2.281, 9.613], [4.458, 4.107, 10.434], [0.493, 5.216, 5.201], [9.726, 1.379, 15.313], [6.892, 3.44, 7.061], [3.924, 4.861, 16.029], [9.544, 8.254, 8.157], [1.056, 6.641, 5.826], [0.463, 9.39, 15.163], [10.02, 9.208, 10.662], [0.48, 1.179, 10.803], [3.296, 7.754, 7.805], [2.926, 1.389, 6.68], [8.011, 1.134, 6.941], [2.653, 8.617, 13.498], [4.131, 2.806, 11.363], [10.473, 7.84, 5.644], [5.292, 7.533, 5.909], [9.605, 1.288, 6.913], [10.063, 10.273, 6.531], [5.16, 0.611, 9.604], [0.107, 3.94, 6.193], [7.954, 8.522, 6.054], [10.096, 2.412, 5.804], [6.497, 7.349, 12.08], [3.397, 1.941, 19.691], [7.988, 7.178, 18.919], [1.84, 3.961, 21.982], [8.56, 0.46, 23.364], [4.898, 6.755, 15.979], [4.558, 7.466, 21.788], [3.313, 0.462, 23.373], [5.974, 2.212, 22.263], [8.171, 10.288, 18.563], [4.777, 0.424, 19.741], [1.735, 2.209, 18.514], [9.811, 3.964, 21.778], [7.859, 4.357, 19.659], [9.81, 0.463, 21.781], [4.609, 2.216, 23.74], [8.738, 4.717, 17.378], [4.559, 0.466, 21.786], [0.727, 5.712, 22.263], [2.607, 7.01, 18.846], [4.923, 8.363, 14.862], [8.456, 4.138, 14.478], [9.808, 7.464, 21.778], [1.839, 7.464, 21.983], [3.545, 1.901, 17.025], [9.857, 2.215, 23.738], [7.417, 9.213, 23.787], [7.417, 5.708, 23.792], [7.114, 5.535, 18.253], [5.974, 9.212, 22.265], [5.55, 4.026, 17.937], [8.089, 9.405, 15.892], [2.166, 2.213, 23.799], [1.651, 9.054, 18.435], [9.047, 3.142, 16.122], [0.486, 9.043, 20.04], [2.168, 9.213, 23.798], [0.008, 2.993, 17.664], [3.312, 7.463, 23.375], [7.089, 0.462, 21.972], [4.559, 3.97, 21.788], [1.839, 0.463, 21.985], [1.337, 0.409, 18.054], [0.726, 2.212, 22.267], [5.86, 2.144, 20.119], [7.192, 0.24, 16.904], [5.424, 5.713, 20.035], [9.858, 9.209, 23.738], [8.563, 7.459, 23.364], [9.727, 3.958, 19.395], [7.416, 2.21, 23.786], [5.056, 2.944, 16.269], [9.109, 8.712, 19.254], [0.725, 9.212, 22.266], [4.567, 7.628, 19.662], [7.089, 3.962, 21.973], [2.898, 9.377, 16.488], [5.304, 7.192, 17.824], [6.642, 5.837, 15.894], [7.086, 7.46, 21.98], [3.312, 3.962, 23.374], [9.858, 5.71, 23.735], [8.562, 3.96, 23.363], [0.534, 5.51, 19.654], [5.815, 9.137, 20.166], [4.609, 5.713, 23.75], [7.252, 2.294, 16.543], [2.166, 5.713, 23.794], [4.632, 3.726, 19.714], [1.675, 1.259, 14.374], [0.543, 2.484, 20.093], [4.611, 9.215, 23.744], [5.972, 5.71, 22.271], [5.272, 1.267, 13.69], [4.067, 0.204, 16.543], [2.498, 2.75, 13.924], [5.428, 0.822, 15.51], [4.945, 7.774, 12.374], [10.266, 8.39, 17.588], [7.382, 8.741, 12.194], [4.207, 2.643, 14.461], [9.262, 6.926, 15.103], [9.522, 8.414, 15.894], [2.096, 8.556, 15.109], [2.782, 4.295, 18.968], [5.337, 10.472, 17.803], [0.645, 5.393, 11.349], [7.702, 2.992, 12.267], [7.968, 5.89, 14.62], [4.472, 10.367, 13.104], [3.374, 9.375, 19.463], [1.416, 5.335, 17.112]]}, "structure_after_r2SCAN": {"cell_angstrom": [10.5, 10.5, 29.0], "elements": "Si Si O O Si O Si O Si Si O O O O O O Si O O Si O O Si O O O O O Si O O O O Si O O Si Si O O Si O Si Si O O Si Si O O O O O O Si O O O O O O O Si O O Si O Si Si O O Si O O O Hf Hf O Hf Hf O Hf Hf O O O O O O Hf O O O O O O O O O Hf Hf O O O Hf Hf O O O Hf O O O O Hf O Hf O O Hf Hf O Hf Hf Hf Hf O O O O O Hf O Hf O O O O O Hf O O O Hf Al Al Al O O O O O O Al Al O O Pb Pb Al O O O", "tags": "1010111100011110001000011011000000011001111000111010100111000110000100011122122211121221221112212221211211121222212111221211212111222211212111221111111111111111111", "positions_angstrom": [[1.399, 5.179, 18.532], [3.743, 7.962, 6.241], [10.068, -0.103, 12.928], [6.683, 7.696, 8.136], [0.082, 0.258, 14.409], [1.332, 7.9, 9.539], [7.027, 10.178, 11.828], [2.679, 5.603, 9.327], [7.82, 4.75, 7.294], [2.595, 2.684, 7.57], [5.491, 1.182, 6.407], [1.479, 3.929, 14.54], [6.86, 6.116, 13.098], [6.798, 0.695, 13.103], [5.921, 10.134, 10.64], [7.615, 5.301, 8.813], [2.109, 6.927, 8.551], [10.08, 1.79, 8.407], [6.345, 6.708, 10.574], [6.416, 6.373, 9.021], [4.412, 10.348, 8.369], [3.906, 3.559, 7.89], [4.159, 0.345, 6.833], [8.336, 0.422, 11.142], [9.829, 6.348, 10.108], [9.396, 4.462, 7.131], [5.335, 2.544, 12.354], [4.092, 1.458, 10.396], [6.806, 7.455, 6.524], [1.114, 6.364, 7.419], [6.284, 1.548, 8.904], [2.072, 2.208, 9.007], [2.573, 7.153, 5.389], [4.028, 4.717, 9.011], [5.128, 5.672, 8.358], [0.063, 3.396, 10.447], [10.177, 7.817, 9.605], [6.64, 1.864, 7.338], [7.368, 5.939, 6.269], [2.66, 2.867, 12.113], [2.005, 4.974, 15.627], [2.255, 6.569, 15.308], [9.875, -0.122, 11.336], [9.496, 8.738, 6.596], [3.752, 9.564, 5.941], [1.523, 3.654, 6.897], [4.027, 8.656, 13.339], [0.566, 2.102, 9.656], [4.407, 4.087, 10.447], [0.493, 5.216, 5.201], [9.513, 1.183, 15.199], [6.892, 3.44, 7.061], [3.596, 4.59, 15.96], [9.544, 8.254, 8.157], [1.056, 6.641, 5.826], [0.182, 9.167, 15.074], [9.821, 8.901, 10.743], [0.483, 0.798, 10.632], [3.296, 7.754, 7.805], [2.926, 1.389, 6.68], [8.011, 1.134, 6.941], [2.43, 8.471, 13.418], [4.068, 2.762, 11.34], [10.473, 7.84, 5.644], [5.292, 7.533, 5.909], [9.605, 1.288, 6.913], [10.063, 10.273, 6.531], [5.166, 0.59, 9.592], [0.107, 3.94, 6.193], [7.954, 8.522, 6.054], [10.096, 2.412, 5.804], [6.321, 7.251, 12.095], [2.957, 1.516, 19.607], [7.531, 6.961, 18.735], [1.333, 3.484, 21.898], [8.052, -0.018, 23.28], [4.567, 6.491, 15.885], [4.051, 6.988, 21.705], [2.806, -0.015, 23.29], [5.466, 1.734, 22.18], [7.759, 10.053, 18.463], [4.345, -0.014, 19.652], [1.287, 1.829, 18.472], [9.303, 3.487, 21.694], [7.466, 4.267, 19.736], [9.302, -0.015, 21.698], [4.102, 1.738, 23.656], [8.276, 4.308, 17.406], [4.051, -0.012, 21.702], [0.219, 5.235, 22.18], [2.139, 6.608, 18.766], [4.639, 8.154, 14.819], [8.173, 3.935, 14.434], [9.3, 6.986, 21.695], [1.332, 6.986, 21.9], [3.195, 1.59, 16.939], [9.35, 1.737, 23.654], [6.91, 8.736, 23.704], [6.909, 5.23, 23.709], [6.678, 5.247, 18.245], [5.466, 8.735, 22.182], [5.193, 3.652, 17.904], [7.769, 9.188, 15.754], [1.659, 1.735, 23.716], [1.219, 8.693, 18.355], [8.716, 2.86, 16.048], [0.045, 8.64, 19.949], [1.66, 8.735, 23.715], [-0.361, 2.696, 17.581], [2.804, 6.985, 23.292], [6.581, -0.016, 21.888], [4.052, 3.492, 21.704], [1.331, -0.015, 21.902], [0.922, 0.042, 17.935], [0.219, 1.734, 22.184], [5.41, 1.717, 20.034], [6.795, -0.054, 16.784], [4.935, 5.29, 19.97], [9.351, 8.731, 23.654], [8.055, 6.981, 23.281], [9.241, 3.569, 19.333], [6.908, 1.732, 23.703], [4.704, 2.642, 16.222], [8.666, 8.457, 19.125], [0.218, 8.734, 22.183], [4.064, 7.194, 19.595], [6.582, 3.485, 21.89], [2.561, 9.06, 16.414], [4.854, 6.793, 17.768], [6.315, 5.597, 15.828], [6.578, 6.982, 21.896], [2.804, 3.484, 23.291], [9.35, 5.232, 23.651], [8.055, 3.482, 23.279], [0.088, 5.062, 19.51], [5.336, 8.685, 20.085], [4.101, 5.235, 23.666], [6.93, 1.982, 16.426], [1.658, 5.235, 23.711], [4.182, 3.299, 19.628], [1.499, 1.028, 14.322], [0.051, 2.034, 20.007], [4.103, 8.737, 23.661], [5.464, 5.232, 22.188], [5.088, 1.093, 13.616], [3.71, -0.1, 16.452], [2.287, 2.52, 13.798], [5.092, 0.544, 15.44], [4.746, 7.62, 12.314], [9.847, 8.132, 17.482], [7.2, 8.633, 12.276], [3.968, 2.415, 14.37], [8.984, 6.689, 15.058], [9.205, 8.215, 15.78], [1.804, 8.298, 14.996], [2.347, 3.893, 18.852], [4.951, 10.11, 17.717], [0.756, 5.235, 11.318], [7.612, 2.883, 12.247], [7.672, 5.678, 14.603], [4.31, 10.189, 13.002], [2.925, 8.975, 19.385], [1.052, 5.012, 16.949]]}, "run_times": ["melt and quench of 2 cells with the learned potential PET-MAD, 64 runs (163 atoms): 2,264 to 5,360 s each on 4 vCPUs (AMD EPYC, Intel Xeon).", "r²SCAN relaxation, 128 runs (163 atoms): 98 to 851 s each on 16 vCPUs (AMD EPYC, Intel Xeon).", "HSE06 single point, 4 runs (163 atoms): 408 to 839 s each on 16 vCPUs (AMD EPYC, Intel Xeon)."]}